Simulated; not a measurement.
{"formula": "Tl2Ca3O6", "space_group": "Pbam", "property": "orbital make-up of the electronic states", "method": {"name": "r²SCAN, with Löwdin's projections of the states", "program": "our DFT code", "known_error": "In our tests on 61 crystals, our DFT code and VASP agreed within 0.05 eV on a centre and 1 point on a share nine times in ten, but another choice of orbitals often changes a share by 10 to 60% of itself, and typically moves a centre by 0.1 eV, or by 0.3 for an early metal's d and 0.7 for a metal's p."}, "notes": ["Our DFT code projects the states on free atoms' orbitals, made orthogonal by Löwdin's method, and our own script averages over energy, so counts and shares are approximate.", "A shell's centre is the mean energy of the middle 80% of its filled states, over all its element's atoms, and its marks are the means around their 10% and 90% points. Its count includes its share of the bonds, so a formally empty shell has one too.", "What a shell has below the lowest energy that is counted, as in the 2s bands of N, O and F, is left out, so its count can be short.", "Energies are from the valence-band top, and states are counted down to −12 eV, or −17 for Tl 6s. A shell may have gaps between its marks, so its centre is a mean and needn't be a level. Weight in a distant band can pull a mark far out, and the centre too.", "The shares of the highest filled and the lowest empty state are means over any states that are degenerate with them. Those within 0.3 eV can differ, since a flatter band nearby can outweigh that state.", "The rest of the states lies in shells that aren't named, such as most elements' outer s, or in no orbital, as between the atoms. Most metals' empty p shells aren't projected on, so their neighbours' counts and shares take in part of that weight.", "The empty d shell of Ca is projected on for the shares, and not for the counts.", "The d shell of Ca is wide enough to take in part of the neighbours' states, so its weight in the filled states can be too high.", "These states are calculated without spin–orbit coupling, which would split Tl 6p."], "values": {"filled_shells": {"Tl 6s": {"electrons_per_atom": 0.9, "centre_eV": -5.27, "lower_mark_eV": -6.3, "upper_mark_eV": -3.8}, "Tl 6p": {"electrons_per_atom": 0.8, "centre_eV": -2.83, "lower_mark_eV": -5.1, "upper_mark_eV": -1.5}, "O 2p": {"electrons_per_atom": 5.1, "centre_eV": -1.75, "lower_mark_eV": -3.9, "upper_mark_eV": -0.7}}, "shares_within_0.3_eV_of_the_valence_band_top_percent": {"O 2p": 90, "Ca 3d": 1, "Tl 6p": 1, "Tl 6s": 1, "the rest": 8}, "shares_within_0.3_eV_of_the_conduction_band_bottom_percent": {"O 2p": 39, "Tl 6s": 24, "Ca 3d": 2, "Tl 6p": 2, "the rest": 33}, "shares_of_the_highest_filled_state_percent": {"O 2p": 91, "Ca 3d": 1, "the rest": 8}, "shares_of_the_lowest_empty_state_percent": {"O 2p": 36, "Tl 6s": 24, "Ca 3d": 2, "Tl 6p": 1, "the rest": 37}}, "structure": {"cell": {"a": 11.266, "b": 16.521, "c": 3.337}, "sites": [["Tl", "4g", 0.0851, 0.1481, 0], ["Tl", "4g", 0.1348, 0.5454, 0], ["Ca", "4h", 0.1036, 0.3539, 0.5], ["Ca", "4h", 0.1339, 0.9595, 0.5], ["Ca", "4h", 0.1717, 0.7256, 0.5], ["O", "2a", 0, 0, 0], ["O", "2d", 0, 0.5, 0.5], ["O", "4g", 0.0535, 0.6599, 0], ["O", "4g", 0.191, 0.2613, 0], ["O", "4g", 0.2188, 0.4321, 0], ["O", "4h", 0.0421, 0.8333, 0.5], ["O", "4h", 0.2156, 0.0956, 0.5]], "relaxed_in": "r²SCAN", "starting_structure": "a measured one from the Crystallography Open Database"}, "ground_state": {"method": "r²SCAN", "program": "our DFT code", "energy_above_hull_meV_per_atom": 0, "magnetic_order": "none"}, "notes_on_the_results": {"notes": ["The remaining notes are on the crystal's structure and ground state.", "At its size, the gap in r²SCAN is typically 20 to 40% too narrow, by our tests, and can be under half the real one."]}, "run_times": {"this_property": ["Our DFT code, r²SCAN single point with density of states, 2 runs (44 atoms, 72 k-points, 340-point k-mesh for the density of states): 2.0 to 2.1 min each on 16 vCPUs (AMD EPYC).", "Of these, the runs added for the analysis of the shells (methods run: r²SCAN) used 34 vCPU-minutes.", "Of these, the runs added for the analysis of the band edges (methods run: r²SCAN) used 33 vCPU-minutes.", "A calculation may also rest on runs that weren't added for it."]}}